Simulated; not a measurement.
{"material": "amorphous SiO₂/largely crystalline HfO₂ with an oxide layer of 75% V and 25% Y", "family": "dipole layers between amorphous silica and largely crystalline hafnia", "design": {"dopant": "V", "codopant": "Y", "share": 25}, "added_cations_1e14_per_cm2": {"V": 5.44, "Y": 1.81}, "method": "Learned potentials made this structure. NEP89 quenched the two films, and PET-MAD relaxed them, and then, with every mass set to 25 u, melted the middle of the stack at 5000 K, held it at 3200 K for 4.5 ps, cooled it to 1400 K in 9 ps and then to 100 K, and relaxed it. r²SCAN at 500 eV (PAW, Γ point, dipole correction) then relaxed it for up to 12 steps, towards 0.12 eV/Å. Atoms tagged 0 stayed where the potentials put them, and those tagged 2 moved as one body. The undoped stacks' and crystalline oxides' values were calculated beforehand in the DFT code, with the same PAW files. A threshold shift is the vacuum step of a blank, which is the same stack with a layer of HfO₂, less this stack's.", "check_against_measurements": "This method missed its check: for six elements, differences between mean shifts were 0.32 V off, where 0.25 was allowed and predicting no change gives 0.44. That supports a large change's direction, and not its size. The other quantities are unchecked. No measured shift was compared for V. Measured with Y alone, in other stacks: −0.14 V for 0.1 nm of its oxide, and −0.22 V for 0.7 nm (Zheng et al., IEEE Transactions on Electron Devices, 2022).", "limits": "There is no silicon channel, gate metal or fixed charge, and the layer was put at the interface by hand. The potentials have no explicit long-range electrostatics. PET-MAD's energies favour large dipoles more than r²SCAN's do, so it probably exaggerates differences between layers. The slab's free faces can set its gap. The melt's height is fixed by an assumed volume for each oxide, which the added thickness mostly repeats.", "note": "This is one small glass. Its step scatters from glass to glass by 0.6 to 1.2 V, depending on the layer, so only the mean of many is a prediction. A state's shares are as the DFT code divides it among the atoms, and another division would give other shares.", "zero_of_the_shifts": "The blank only adds HfO₂ to HfO₂, which should shift nothing, yet its vacuum step lies 0.26 ± 0.05 V from that of the stack with no layer, for an unknown cause. So the zero of these shifts is unsure by about that much, and those from the blank were mostly more negative than the measured ones.", "threshold_shift_of_all_cells_V": {"mean": -0.318, "standard_error": 0.074, "cells": 126, "mean_from_the_stack_with_no_layer": -0.05}, "r2SCAN": {"vacuum_step_hafnia_less_silica_eV": -1.845, "slab_gap_eV": 2.44, "highest_filled_state_shares": {"O": 0.95, "Si": 0.02, "Hf": 0.02, "V": 0.01, "Y": 0.01}, "lowest_empty_state_shares": {"O": 0.25, "Si": 0.0, "Hf": 0.01, "V": 0.73, "Y": 0.01}, "threshold_shift_V": 0.456, "largest_force_left_eV_per_angstrom": 0.339, "dopants": {"V": {"effective_coordination_number": 3.76, "oxygen_bond_angstrom": 1.709, "share_of_its_oxygens_on_Si": 0.36, "share_of_its_oxygens_on_Hf": 0.27}, "Y": {"effective_coordination_number": 5.81, "oxygen_bond_angstrom": 2.31, "share_of_its_oxygens_on_Si": 0.4, "share_of_its_oxygens_on_Hf": 0.3}}, "Si_O_Si_bridges": 43, "oxygens_on_one_Si": 10, "O_O_bonds": 0}, "structure_from_the_learned_potentials": {"cell_angstrom": [10.5, 10.5, 30.0], "elements": "O O O Si O O Si Si O O O O O O Si O O Si Si O O O Si O O Si Si Si Si O O O Si Si O O O O O O O O O Si O Si O O O O O O Si Si Si O Si O Si O Si O O Si O Si Si O O O O O O O Hf O O O Hf O O O Hf O O O O Hf Hf Hf O Hf Hf Hf O Hf Hf O Hf O Hf Hf O O O Hf Hf O O O O O Hf O O O Hf O O O Hf Hf O Hf O Hf Hf O O O O O O O O O Hf O O O O O O O V O O Y O V O V O O O V O O O O Y V O O O O O V O O", "tags": "00101011101100111000011000001111010101111000110011001100011111110000110021212221121112122211212111211121221221111212221222212111111222112222121211111111111111111111111111", "positions_angstrom": [[1.993, 1.491, 8.977], [4.124, 2.274, 7.58], [4.7, 5.014, 17.238], [9.264, 4.665, 6.056], [7.509, 7.488, 9.454], [5.684, 2.677, 5.549], [4.764, 8.934, 9.245], [3.794, 3.151, 13.303], [8.469, 9.549, 10.748], [8.797, 4.752, 7.611], [2.905, 6.294, 10.833], [0.577, 5.654, 9.602], [2.145, 7.383, 8.04], [10.11, 0.345, 8.733], [3.928, 5.02, 10.813], [9.471, 4.344, 13.753], [3.531, 3.792, 9.742], [0.971, 0.713, 7.97], [4.201, 2.12, 5.974], [4.209, 0.537, 5.612], [8.827, 8.846, 6.066], [4.009, 4.381, 12.283], [7.509, 9.16, 9.497], [0.707, 1.694, 6.687], [6.186, 9.282, 6.045], [2.077, 8.446, 6.808], [9.853, 7.606, 6.375], [4.667, 9.713, 6.433], [6.604, 2.024, 13.187], [6.03, 9.498, 10.065], [7.226, 3.453, 12.689], [6.761, 4.968, 8.914], [0.854, 7.152, 9.005], [9.775, 1.826, 9.856], [7.365, 2.613, 7.68], [7.111, 0.901, 12.113], [4.688, 10.034, 8.022], [3.549, 8.846, 10.299], [9.074, 4.823, 11.173], [1.08, 8.083, 10.319], [0.922, 8.652, 17.189], [10.065, 7.369, 8.002], [2.804, 2.816, 5.402], [7.881, 3.848, 8.597], [4.99, 2.091, 13.045], [8.539, 0.181, 11.912], [1.689, 9.894, 7.412], [1.978, 3.761, 7.678], [0.325, 3.081, 9.969], [5.359, 5.824, 10.66], [3.549, 8.567, 6.132], [7.71, 10.076, 8.069], [2.518, 7.852, 11.077], [0.148, 4.554, 10.714], [2.926, 2.761, 8.547], [8.186, 3.61, 5.383], [1.425, 3.113, 6.293], [5.133, 7.423, 8.659], [10.006, 0.546, 14.533], [9.025, 10.292, 13.424], [6.234, 6.431, 9.417], [9.682, 1.179, 11.324], [7.034, 1.579, 14.689], [8.371, 4.601, 12.637], [9.304, 6.249, 5.639], [7.235, 2.443, 6.057], [7.643, 9.903, 6.458], [7.726, 0.898, 5.767], [8.447, 2.769, 9.691], [0.98, 4.545, 12.089], [0.268, 4.088, 5.722], [0.856, 7.983, 5.824], [8.339, 4.83, 24.565], [9.375, 8.327, 20.969], [1.795, 3.078, 24.189], [1.418, 3.086, 18.938], [8.336, 1.331, 24.56], [0.323, 10.079, 22.803], [9.71, 8.328, 23.09], [4.241, 1.375, 20.943], [6.8, 8.485, 14.096], [0.321, 3.08, 22.801], [5.377, 8.274, 18.697], [9.4, 2.741, 18.78], [9.588, 4.497, 20.895], [3.046, 10.086, 22.605], [4.396, 6.532, 19.276], [1.795, 10.079, 24.191], [1.796, 6.577, 24.184], [7.046, 6.578, 24.192], [7.812, 6.492, 15.697], [2.862, 3.086, 20.501], [4.461, 8.33, 23.087], [3.089, 10.131, 20.443], [3.09, 8.331, 24.557], [8.302, 10.108, 20.533], [7.836, 6.739, 20.569], [6.936, 8.548, 20.126], [7.042, 3.078, 24.189], [3.354, 8.363, 18.019], [8.134, 3.091, 20.417], [0.257, 4.743, 19.25], [0.646, 1.33, 24.617], [7.571, 6.033, 12.962], [3.09, 4.828, 24.555], [9.709, 1.329, 23.089], [0.377, 1.33, 19.302], [5.898, 8.332, 24.617], [5.571, 3.078, 22.799], [4.256, 3.035, 18.972], [9.504, 1.36, 20.96], [2.049, 0.222, 18.395], [5.592, 1.496, 19.022], [3.048, 6.58, 22.601], [1.715, 1.257, 20.757], [5.574, 6.58, 22.803], [4.457, 1.328, 23.089], [0.648, 4.831, 24.615], [1.306, 6.468, 18.882], [8.297, 10.079, 22.606], [7.044, 10.079, 24.189], [9.707, 4.829, 23.09], [8.34, 8.329, 24.563], [5.416, 4.765, 19.243], [0.648, 8.326, 24.616], [2.759, 6.72, 20.432], [0.049, 8.118, 19.048], [9.317, 5.016, 17.367], [4.719, 10.187, 19.096], [9.717, 10.101, 19.068], [6.968, 4.906, 20.69], [8.296, 6.579, 22.607], [0.324, 6.578, 22.795], [5.897, 4.829, 24.614], [6.884, 6.38, 18.528], [1.755, 4.871, 20.699], [4.46, 4.828, 23.085], [5.895, 1.328, 24.616], [3.042, 3.074, 22.602], [3.088, 1.33, 24.565], [4.263, 4.671, 20.961], [8.293, 3.082, 22.605], [6.689, 1.026, 17.4], [5.576, 10.08, 22.796], [8.341, 6.416, 17.396], [5.282, 6.245, 14.72], [6.843, 3.28, 18.755], [7.178, 10.061, 15.738], [4.108, 8.386, 20.98], [2.374, 9.516, 13.912], [1.286, 4.465, 14.919], [6.864, 6.858, 14.308], [9.331, 6.455, 19.339], [4.07, 3.707, 14.848], [7.027, 1.224, 20.402], [2.387, 9.41, 17.192], [3.118, 9.491, 15.586], [2.386, 8.2, 12.671], [6.15, 8.666, 17.023], [1.632, 8.56, 20.308], [8.071, 2.586, 16.703], [0.745, 3.632, 13.696], [6.674, 4.04, 15.805], [2.282, 2.652, 13.284], [0.792, 10.028, 14.448], [9.054, 7.924, 17.427], [9.212, 0.527, 15.966], [5.17, 4.727, 15.68], [3.1, 0.177, 13.18], [10.42, 2.052, 14.257]]}, "structure_after_r2SCAN": {"cell_angstrom": [10.5, 10.5, 30.0], "elements": "O O O Si O O Si Si O O O O O O Si O O Si Si O O O Si O O Si Si Si Si O O O Si Si O O O O O O O O O Si O Si O O O O O O Si Si Si O Si O Si O Si O O Si O Si Si O O O O O O O Hf O O O Hf O O O Hf O O O O Hf Hf Hf O Hf Hf Hf O Hf Hf O Hf O Hf Hf O O O Hf Hf O O O O O Hf O O O Hf O O O Hf Hf O Hf O Hf Hf O O O O O O O O O Hf O O O O O O O V O O Y O V O V O O O V O O O O Y V O O O O O V O O", "tags": "00101011101100111000011000001111010101111000110011001100011111110000110021212221121112122211212111211121221221111212221222212111111222112222121211111111111111111111111111", "positions_angstrom": [[1.993, 1.491, 8.977], [4.124, 2.274, 7.58], [5.158, 4.955, 16.928], [9.264, 4.665, 6.056], [7.523, 7.444, 9.388], [5.684, 2.677, 5.549], [4.791, 8.907, 9.204], [3.824, 3.086, 13.204], [8.556, 9.465, 10.656], [8.797, 4.752, 7.611], [2.907, 6.253, 10.782], [0.674, 5.616, 9.479], [2.145, 7.383, 8.04], [10.11, 0.345, 8.733], [3.95, 5.004, 10.769], [9.383, 4.18, 13.48], [3.541, 3.773, 9.73], [0.971, 0.713, 7.97], [4.201, 2.12, 5.974], [4.209, 0.537, 5.612], [8.827, 8.846, 6.066], [4.013, 4.359, 12.236], [7.529, 9.109, 9.45], [0.707, 1.694, 6.687], [6.186, 9.282, 6.045], [2.077, 8.446, 6.808], [9.853, 7.606, 6.375], [4.667, 9.713, 6.433], [6.667, 2.052, 12.819], [6.058, 9.424, 10.052], [7.158, 3.48, 12.207], [6.73, 4.942, 8.876], [0.854, 7.152, 9.005], [9.761, 1.797, 9.772], [7.365, 2.613, 7.68], [7.158, 0.84, 11.839], [4.688, 10.034, 8.022], [3.551, 8.805, 10.219], [9.115, 4.852, 10.915], [1.072, 8.042, 10.344], [1.71, 8.538, 16.679], [10.065, 7.369, 8.002], [2.804, 2.816, 5.402], [7.881, 3.848, 8.597], [5.04, 2.049, 12.888], [8.609, 0.135, 11.768], [1.689, 9.894, 7.412], [1.978, 3.761, 7.678], [0.305, 3.054, 9.802], [5.359, 5.837, 10.62], [3.549, 8.567, 6.132], [7.71, 10.076, 8.069], [2.555, 7.808, 11.012], [0.173, 4.517, 10.522], [2.926, 2.761, 8.547], [8.186, 3.61, 5.383], [1.425, 3.113, 6.293], [5.15, 7.407, 8.589], [10.199, 0.506, 14.342], [9.14, 10.259, 13.274], [6.231, 6.414, 9.362], [9.751, 1.166, 11.255], [7.356, 1.685, 14.229], [8.345, 4.58, 12.333], [9.304, 6.249, 5.639], [7.235, 2.443, 6.057], [7.643, 9.903, 6.458], [7.726, 0.898, 5.767], [8.423, 2.724, 9.679], [0.983, 4.474, 11.917], [0.268, 4.088, 5.722], [0.856, 7.983, 5.824], [9.093, 4.658, 24.104], [10.2, 8.072, 20.445], [2.549, 2.905, 23.728], [2.218, 2.931, 18.523], [9.091, 1.158, 24.099], [1.077, 9.906, 22.342], [10.464, 8.155, 22.629], [4.975, 1.242, 20.501], [6.793, 8.523, 13.61], [1.075, 2.907, 22.34], [6.138, 8.129, 18.364], [10.234, 2.791, 18.447], [10.24, 4.501, 20.505], [3.8, 9.913, 22.144], [5.073, 6.421, 18.858], [2.55, 9.906, 23.73], [2.55, 6.404, 23.723], [7.8, 6.405, 23.731], [7.989, 6.653, 15.219], [3.625, 2.902, 20.06], [5.216, 8.158, 22.626], [3.814, 9.969, 20.004], [3.844, 8.158, 24.096], [9.097, 9.89, 20.056], [8.705, 6.469, 20.064], [7.748, 8.33, 19.738], [7.796, 2.905, 23.728], [4.257, 8.319, 17.27], [8.857, 2.94, 19.939], [1.053, 4.569, 18.938], [1.401, 1.156, 24.156], [7.587, 6.029, 12.595], [3.844, 4.655, 24.094], [10.463, 1.156, 22.628], [1.108, 1.2, 18.854], [6.652, 8.159, 24.156], [6.326, 2.904, 22.338], [4.978, 2.913, 18.531], [10.262, 1.193, 20.494], [2.824, 0.116, 17.919], [6.291, 1.374, 18.525], [3.802, 6.407, 22.14], [2.44, 1.075, 20.3], [6.328, 6.407, 22.342], [5.211, 1.155, 22.628], [1.403, 4.658, 24.154], [2.076, 6.269, 18.436], [9.051, 9.906, 22.145], [7.799, 9.906, 23.728], [10.462, 4.656, 22.629], [9.094, 8.156, 24.102], [6.121, 4.643, 18.816], [1.403, 8.153, 24.154], [3.482, 6.58, 20.01], [0.785, 7.893, 18.425], [9.416, 4.827, 16.498], [5.46, 10.025, 18.73], [10.521, 9.916, 18.605], [7.684, 4.732, 20.253], [9.05, 6.406, 22.146], [1.078, 6.405, 22.334], [6.651, 4.656, 24.153], [7.533, 6.254, 18.113], [2.467, 4.699, 20.347], [5.215, 4.656, 22.624], [6.65, 1.155, 24.154], [3.797, 2.901, 22.141], [3.842, 1.157, 24.104], [4.984, 4.528, 20.514], [9.048, 2.909, 22.144], [6.949, 1.12, 16.732], [6.33, 9.907, 22.335], [8.818, 6.34, 16.788], [5.357, 6.294, 14.418], [7.556, 3.152, 18.312], [7.406, 10.074, 15.229], [4.847, 8.229, 20.539], [2.636, 9.67, 13.524], [1.266, 4.57, 14.631], [6.912, 6.91, 13.921], [10.069, 6.16, 18.66], [4.13, 3.626, 14.735], [7.854, 1.004, 19.78], [3.146, 9.374, 16.679], [3.666, 9.783, 15.015], [2.525, 8.154, 12.61], [7.024, 8.624, 16.768], [2.425, 8.405, 19.716], [8.463, 2.67, 15.901], [0.761, 3.618, 13.499], [6.865, 4.074, 15.167], [2.294, 2.588, 13.204], [1.069, 10.177, 14.13], [9.887, 7.64, 16.801], [9.413, 0.363, 15.745], [5.35, 4.719, 15.312], [3.164, 0.184, 12.466], [10.415, 2.108, 14.313]]}, "run_times": ["melt and quench of 2 cells with the learned potential PET-MAD, 64 runs (170 atoms): 2,615 to 6,395 s each on 4 vCPUs (AMD EPYC, Intel Xeon).", "r²SCAN relaxation, 128 runs (170 atoms): 99 to 728 s each on 16 vCPUs (AMD EPYC, Intel Xeon).", "HSE06 single point, 4 runs (170 atoms): 606 to 1,028 s each on 16 vCPUs (AMD EPYC, Intel Xeon)."]}